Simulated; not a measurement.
{"material": "amorphous Hf₅₆Zr₂₀La₁₉Y₅ oxide", "nominal_atomic_percent": {"Hf": 19.44, "La": 6.6, "O": 65.28, "Y": 1.74, "Zr": 6.94}, "how_its_cells_were_made": "The learned potential PET-MAD-S 1.6 cooled 6 melts of about 99 atoms (starting temperature 4200 to 4500 K) at 95 to 840 K/ps, with its pressure corrected to DFT's, to 45% of their starting temperature, and then to 300 K in a few ps. VASP, in r²SCAN+rVV10 without spin, then relaxed each glass's atoms and volume at 0 K. Springs kept the hot anions from pairing. So fast a quench leaves more disorder than a real glass has, and the composition may really crystallise or unmix.", "cell": "Number 4 of 6. One cell's values scatter about the glass's.", "atoms_in_the_cell": {"Hf": 19, "La": 7, "O": 64, "Y": 1, "Zr": 7}, "structure": {"method": "A learned potential's quench, last relaxed in r²SCAN+rVV10 by our DFT code.", "cubic_cell_side_angstrom": 10.895, "positions_angstrom": {"Hf": [[0.12, 1.26, 2.86], [8.92, 3.42, 4.19], [5.0, 0.78, 9.56], [7.95, 7.78, 10.77], [5.75, 4.59, 10.19], [8.59, 6.26, 6.12], [4.17, 5.42, 2.29], [8.06, 10.84, 10.22], [10.66, 6.54, 3.8], [5.46, 10.29, 1.72], [10.18, 7.85, 8.32], [7.06, 2.59, 1.63], [0.42, 4.28, 1.78], [7.65, 5.98, 2.55], [5.17, 2.55, 4.66], [4.81, 7.89, 4.49], [0.51, 2.37, 9.76], [9.31, 9.48, 2.52], [7.13, 0.01, 4.65]], "La": [[10.42, 0.15, 6.42], [6.66, 9.13, 7.44], [2.06, 8.64, 2.2], [2.54, 9.64, 8.19], [2.21, 5.72, 9.88], [3.28, 2.27, 1.59], [7.56, 2.4, 7.29]], "O": [[7.14, 4.62, 8.61], [8.46, 7.71, 1.87], [3.31, 2.03, 5.36], [6.83, 6.91, 6.76], [3.36, 7.0, 3.21], [8.91, 2.14, 2.5], [5.47, 1.42, 2.79], [9.68, 2.48, 5.94], [4.17, 3.85, 3.5], [9.77, 5.66, 7.78], [5.33, 3.28, 6.56], [2.45, 4.51, 1.48], [5.16, 2.75, 9.53], [1.84, 4.79, 7.18], [2.25, 3.4, 9.73], [9.54, 4.97, 2.67], [7.18, 4.03, 3.14], [1.16, 7.38, 7.89], [7.34, 10.14, 2.77], [5.34, 3.79, 1.16], [8.39, 9.05, 9.07], [9.69, 0.07, 4.02], [0.06, 9.73, 8.49], [0.77, 2.26, 1.15], [10.12, 4.97, 5.25], [0.14, 10.45, 1.72], [6.77, 0.85, 0.56], [10.73, 8.47, 3.45], [0.22, 3.15, 3.56], [9.57, 6.81, 10.01], [5.3, 0.51, 5.35], [4.39, 6.14, 5.76], [4.84, 9.64, 9.01], [4.23, 9.68, 3.47], [7.43, 5.8, 0.47], [6.53, 9.26, 0.23], [3.46, 7.43, 8.82], [4.36, 6.02, 0.23], [1.56, 0.64, 10.03], [4.42, 4.99, 8.56], [4.19, 0.47, 0.49], [7.58, 4.5, 5.92], [6.86, 0.54, 8.71], [3.68, 0.87, 8.12], [7.28, 2.08, 4.83], [1.69, 10.51, 6.09], [0.79, 6.29, 2.12], [0.93, 2.24, 7.7], [9.75, 0.93, 10.01], [1.45, 8.6, 10.78], [3.57, 8.63, 5.97], [9.68, 3.26, 8.59], [8.58, 6.8, 4.22], [7.75, 3.39, 10.83], [9.2, 9.54, 0.44], [9.34, 8.13, 6.59], [4.19, 8.78, 1.09], [1.3, 6.74, 5.04], [8.05, 10.87, 6.42], [5.83, 6.53, 3.12], [6.43, 7.15, 9.48], [6.41, 8.99, 5.06], [10.74, 4.32, 10.71], [2.04, 0.64, 3.3]], "Y": [[3.25, 2.94, 7.7]], "Zr": [[8.92, 4.79, 9.77], [10.83, 3.94, 6.95], [4.79, 7.98, 10.23], [5.74, 5.25, 7.03], [2.5, 6.68, 6.5], [3.23, 0.07, 4.93], [0.26, 10.17, 10.56]]}}, "density": {"method": "The volume that VASP's r²SCAN+rVV10 gave after the learned potential's quench.", "known_error": "It was 4% from the measured density (root mean square) in 45 oxide glasses and dense films.", "g_per_cm3": 7.85}, "thermal_conductivity": {"method": "Calculated by the harmonic theory of Allen and Feldman, in r²SCAN+rVV10 without spin, by our plane-wave PAW DFT code. That relaxed the cell's atoms again at its volume, to 0.003 eV/Å, and found its force constants by perturbation theory, at 500 eV and Γ. They were interpolated to 4×4×4 wavevectors, with the long-ranged forces of the Born charges. A mode's diffusivity sums its couplings to the others by the heat flux, and we gave that sum's delta function a Gaussian's standard deviation of 1.1 meV, which is four spacings of the lower half of the modes. The modes have Bose–Einstein statistics, and the structure is frozen at every temperature. Anharmonicity, the long free paths of sound waves, any electrons' heat and a film's interfaces are left out.", "known_error": "It usually reads low, and it failed its check on films. For about 55 bulk oxide glasses at room temperature, it gave a median 0.8 of the measured value, and 0.65 to 1.1 for eight in ten. About a quarter of those were measured as diffusivities, which we multiplied by our own heat capacities. For 19 oxide and nitride films the median was 0.8 too, but that range was 0.5 to 1.6, and it predicted the changes between one laboratory's films no better than assuming none. In–Zn and In–Ga–Zn oxides read 0.45 to 0.75, and no oxide of Hf or Zr could be checked. Other temperatures are nearly unchecked, and the cold values can be much lower still, as Si₃N₄'s was at 100 K.", "at_300_k_w_per_m_k": 0.831, "along_x_y_and_z_at_300_k_w_per_m_k": [0.846, 0.843, 0.804], "by_temperature_w_per_m_k": {"100 K": 0.421, "150 K": 0.58, "200 K": 0.695, "250 K": 0.775, "300 K": 0.831, "400 K": 0.899, "500 K": 0.936, "600 K": 0.957}}, "dielectric_response": {"method": "Perturbation theory in r²SCAN+rVV10 by our DFT code, on a shifted 2×2×2 mesh, with the ions' part from the harmonic modes at Γ. One soft mode can dominate that part in a cell.", "known_error": "These weren't themselves checked against measurements. In 356 oxide cells both constants were a median 2% above those of a method in VASP, whose static constant erred by about 25% against measured oxides. That one was 1.6 to 1.8 times too high for five of nine films with much La or Zr, and only 0.4 to 0.6 of the four highest measured constants, those of Nb₂O₅, SrTa₂O₆, LaLuO₃ and a bismuth borate.", "electronic_dielectric_constant": 4.39, "static_dielectric_constant": 22.0, "mean_born_charges_e": {"Hf": 4.92, "La": 4.29, "O": -2.54, "Y": 3.9, "Zr": 4.99}}, "notes_on_the_results": {"remarks": ["1 of the 6 melts showed Bragg peaks at first, and ended amorphous only when cooled again, faster."]}, "run_times": ["r²SCAN+rVV10 relaxation, perturbation theory with a field and Allen–Feldman sums in our DFT code (98 atoms): 698 s on 16 vCPUs (AMD EPYC)."]}